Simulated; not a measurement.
{"material": "amorphous SiO₂/largely crystalline HfO₂ with an oxide layer of 75% Dy and 25% Y", "family": "dipole layers between amorphous silica and largely crystalline hafnia", "design": {"dopant": "Y", "codopant": "Dy", "share": 75}, "added_cations_1e14_per_cm2": {"Dy": 5.44, "Y": 1.81}, "method": "Learned potentials made this structure. NEP89 quenched the two films, and PET-MAD relaxed them, and then, with every mass set to 25 u, melted the middle of the stack at 5000 K, held it at 3200 K for 4.5 ps, cooled it to 1400 K in 9 ps and then to 100 K, and relaxed it. r²SCAN in our DFT code at 500 eV (PAW, Γ point, dipole correction) then relaxed it for up to 12 steps, towards 0.12 eV/Å. Atoms tagged 0 stayed where the potentials put them, and those tagged 2 moved as one body. The undoped stacks' and crystalline oxides' values were calculated beforehand in our DFT code, with the same PAW files. A threshold shift is the vacuum step of a blank, which is the same stack with a layer of HfO₂, less this stack's. The learned potential is poor for open 4f shells, so it melted Y in place of Dy, and only the DFT relaxation tells the two apart. There Dy is trivalent, with its 4f electrons held in the core, so their levels are left out of the gap.", "check_against_measurements": "This method missed its check: for six elements, differences between mean shifts were 0.32 V off, where 0.25 was allowed and predicting no change gives 0.44. That supports a large change's direction, and not its size. The other quantities are unchecked. Measured with Dy alone, in other stacks: about −0.25 V from a 1 nm cap, of which an unknown share reached the interface (Van Elshocht et al., Journal of Vacuum Science and Technology B 27, 209, 2009). Measured with Y alone, in other stacks: −0.14 V for 0.1 nm of its oxide, and −0.22 V for 0.7 nm (Zheng et al., IEEE Transactions on Electron Devices, 2022).", "limits": "There is no silicon channel, gate metal or fixed charge, and the layer was put at the interface by hand. The potentials have no explicit long-range electrostatics. PET-MAD's energies favour large dipoles more than r²SCAN's do, so it probably exaggerates differences between layers. The slab's free faces can set its gap. The melt's height is fixed by an assumed volume for each oxide, which the added thickness mostly repeats.", "note": "This is one small glass. Its step scatters from glass to glass by 0.6 to 1.2 V, depending on the layer, so only the mean of many is a prediction. A state's shares are as our DFT code divides it among the atoms, and another division would give other shares.", "caution": "Some of these results are doubtful; see the notes after them.", "zero_of_the_shifts": "The blank only adds HfO₂ to HfO₂, which should shift nothing, yet its vacuum step lies 0.26 ± 0.05 V from that of the stack with no layer, for an unknown cause. So the zero of these shifts is unsure by about that much, and those from the blank were mostly more negative than the measured ones.", "threshold_shift_of_all_cells_V": {"mean": -0.321, "standard_error": 0.068, "cells": 128, "mean_from_the_stack_with_no_layer": -0.056}, "r2SCAN": {"vacuum_step_hafnia_less_silica_eV": 0.845, "slab_gap_eV": 3.156, "highest_filled_state_shares": {"O": 0.96, "Si": 0.0, "Hf": 0.04, "Y": 0.0, "Dy": 0.0}, "lowest_empty_state_shares": {"O": 0.61, "Si": 0.39, "Hf": 0.0, "Y": 0.0, "Dy": 0.0}, "threshold_shift_V": -1.811, "largest_force_left_eV_per_angstrom": 0.152, "dopants": {"Dy": {"effective_coordination_number": 5.3, "oxygen_bond_angstrom": 2.289, "share_of_its_oxygens_on_Si": 0.45, "share_of_its_oxygens_on_Hf": 0.59}, "Y": {"effective_coordination_number": 4.7, "oxygen_bond_angstrom": 2.248, "share_of_its_oxygens_on_Si": 0.4, "share_of_its_oxygens_on_Hf": 0.6}}, "Si_O_Si_bridges": 41, "oxygens_on_one_Si": 14, "O_O_bonds": 0}, "HSE06_on_that_structure": {"vacuum_step_hafnia_less_silica_eV": 0.806, "slab_gap_eV": 4.093}, "structure_from_the_learned_potentials": {"cell_angstrom": [10.5, 10.5, 29.0], "elements": "O Si Si Si O O O Si O O O O O O O Si O O Si Si O O Si O O Si O O Si O Si O Si O Si O O O Si O O O O O Si Si O O O Si O O O O Si O O Si O O O O O Si O Si O Si Si Si O O O O Hf O O O Hf Hf O Hf O Hf Hf O O Hf O O O O Hf O O O O Hf Hf O O O Hf O O Hf O O O O Hf O Hf Hf O O Hf Hf Hf O O O O O O O O O Hf O O Hf Hf Hf Hf O O O O Hf O O O O O Y Dy Y Dy O O Dy O O O Dy O O O O Dy O Dy O", "tags": "00010101100101010011101101110001011110000001000010010101011110101100010112121211111222221212111212222222112122211212121121221211112122121122211111111111111111111111", "positions_angstrom": [[7.743, 0.365, 5.438], [9.655, 6.299, 8.057], [7.18, 1.645, 6.313], [8.103, 7.186, 10.731], [1.966, 5.513, 5.64], [2.47, 3.326, 9.544], [10.245, 7.582, 7.272], [2.61, 9.472, 10.131], [2.636, 0.642, 10.394], [6.762, 8.245, 5.243], [7.498, 1.3, 7.891], [2.681, 2.768, 12.682], [8.402, 5.485, 7.406], [4.138, 8.93, 10.451], [0.429, 5.288, 7.978], [1.139, 3.131, 12.353], [3.124, 0.401, 6.664], [3.268, 7.054, 7.402], [7.971, 5.591, 13.342], [0.472, 5.715, 13.49], [0.914, 4.755, 12.263], [9.973, 4.476, 5.686], [4.122, 7.082, 13.494], [4.066, 5.616, 14.137], [5.882, 6.712, 7.231], [1.362, 8.462, 12.687], [6.609, 7.628, 10.195], [7.21, 10.375, 10.03], [1.796, 0.036, 7.534], [5.55, 1.588, 6.114], [4.544, 6.226, 7.989], [6.149, 9.944, 12.35], [3.195, 3.532, 8.081], [9.111, 6.844, 9.502], [6.808, 4.689, 16.997], [9.47, 5.313, 13.996], [0.236, 2.502, 13.557], [1.057, 1.199, 8.429], [6.973, 10.341, 8.44], [4.412, 6.795, 5.104], [4.245, 4.676, 7.607], [9.366, 8.758, 5.252], [4.045, 2.17, 8.19], [4.474, 6.426, 9.574], [7.913, 9.271, 5.833], [8.308, 4.665, 6.009], [7.144, 5.593, 5.205], [2.264, 9.379, 8.58], [0.231, 7.27, 12.927], [2.872, 6.86, 5.824], [5.365, 10.351, 8.082], [8.12, 5.912, 11.72], [7.734, 9.245, 7.481], [5.444, 4.216, 16.216], [6.051, 6.814, 5.619], [1.289, 5.626, 14.862], [7.751, 3.126, 5.983], [7.58, 10.006, 11.587], [8.502, 0.464, 12.477], [4.931, 6.942, 12.087], [7.214, 4.205, 13.64], [1.903, 3.441, 7.069], [8.467, 8.591, 11.56], [0.908, 4.65, 6.546], [1.543, 8.755, 11.076], [5.043, 7.524, 10.61], [0.64, 10.018, 6.563], [0.274, 8.526, 6.072], [4.538, 0.976, 7.232], [1.65, 1.918, 9.796], [1.712, 7.989, 5.434], [3.851, 0.315, 13.362], [6.52, 3.906, 20.304], [2.217, 5.79, 22.075], [7.211, 2.281, 19.177], [10.19, 2.294, 21.868], [6.758, 0.681, 17.73], [2.218, 9.29, 22.078], [5.424, 2.081, 16.61], [4.919, 7.15, 18.654], [0.792, 0.578, 20.263], [1.396, 5.757, 19.135], [6.491, 8.239, 17.528], [3.684, 9.289, 23.475], [6.348, 0.546, 22.373], [7.463, 2.297, 22.076], [4.936, 5.795, 21.891], [6.348, 7.544, 22.373], [8.962, 3.486, 19.56], [4.979, 0.543, 23.848], [4.012, 8.934, 18.611], [7.794, 4.046, 23.892], [0.158, 9.272, 19.813], [6.788, 0.608, 20.253], [1.51, 3.974, 20.266], [7.461, 9.296, 22.078], [5.558, 2.632, 11.925], [3.684, 2.288, 23.475], [8.94, 2.294, 23.456], [10.233, 7.544, 23.823], [7.792, 0.547, 23.891], [10.189, 5.793, 21.868], [3.682, 5.789, 23.473], [4.935, 9.294, 21.892], [1.084, 7.514, 20.216], [6.434, 7.447, 15.71], [2.536, 7.538, 23.891], [7.089, 9.282, 15.078], [2.536, 4.039, 23.891], [4.979, 7.54, 23.848], [1.104, 0.539, 22.356], [7.407, 3.179, 17.209], [10.179, 10.274, 16.826], [1.104, 4.039, 22.353], [9.802, 1.353, 17.984], [2.535, 0.539, 23.896], [5.422, 10.236, 14.489], [8.94, 5.793, 23.455], [0.496, 2.51, 19.059], [1.533, 0.408, 16.264], [10.234, 4.041, 23.824], [2.569, 1.706, 18.727], [10.231, 0.544, 23.824], [4.979, 4.043, 23.849], [3.538, 5.514, 19.024], [4.936, 2.296, 21.892], [3.633, 2.747, 15.461], [4.374, 0.248, 16.245], [2.901, 10.444, 17.788], [1.19, 9.395, 18.122], [2.218, 2.288, 22.077], [8.167, 5.288, 19.856], [1.103, 7.54, 22.353], [8.939, 9.294, 23.456], [7.02, 9.537, 18.96], [7.462, 5.794, 22.076], [1.636, 6.505, 17.336], [9.799, 8.338, 15.973], [7.794, 7.544, 23.89], [6.348, 4.045, 22.374], [10.189, 9.294, 21.868], [0.964, 4.024, 17.803], [9.671, 6.037, 18.76], [6.686, 5.502, 18.427], [9.324, 0.488, 15.164], [2.149, 1.269, 14.387], [9.104, 9.05, 14.029], [10.133, 6.239, 16.5], [4.962, 3.562, 13.699], [4.743, 6.65, 16.692], [7.698, 5.772, 16.17], [4.669, 0.933, 11.455], [5.177, 2.528, 18.564], [0.851, 9.738, 13.473], [4.872, 8.153, 14.459], [3.114, 5.133, 16.237], [7.512, 7.023, 13.935], [0.638, 2.345, 10.966], [2.706, 7.739, 13.159], [6.402, 7.726, 20.06], [3.789, 3.297, 19.981], [6.28, 1.632, 14.731], [8.518, 2.08, 13.961], [8.984, 9.352, 18.727]]}, "structure_after_r2SCAN": {"cell_angstrom": [10.5, 10.5, 29.0], "elements": "O Si Si Si O O O Si O O O O O O O Si O O Si Si O O Si O O Si O O Si O Si O Si O Si O O O Si O O O O O Si Si O O O Si O O O O Si O O Si O O O O O Si O Si O Si Si Si O O O O Hf O O O Hf Hf O Hf O Hf Hf O O Hf O O O O Hf O O O O Hf Hf O O O Hf O O Hf O O O O Hf O Hf Hf O O Hf Hf Hf O O O O O O O O O Hf O O Hf Hf Hf Hf O O O O Hf O O O O O Y Dy Y Dy O O Dy O O O Dy O O O O Dy O Dy O", "tags": "00010101100101010011101101110001011110000001000010010101011110101100010112121211111222221212111212222222112122211212121121221211112122121122211111111111111111111111", "positions_angstrom": [[7.743, 0.365, 5.438], [9.655, 6.299, 8.057], [7.18, 1.645, 6.313], [8.148, 7.187, 10.708], [1.966, 5.513, 5.64], [2.472, 3.32, 9.534], [10.245, 7.582, 7.272], [2.723, 9.447, 10.106], [2.716, 0.614, 10.319], [6.762, 8.245, 5.243], [7.498, 1.3, 7.891], [2.912, 2.383, 12.53], [8.402, 5.485, 7.406], [4.271, 8.943, 10.384], [0.429, 5.288, 7.978], [1.41, 2.953, 12.356], [3.124, 0.401, 6.664], [3.268, 7.054, 7.402], [8.245, 5.485, 13.225], [0.767, 5.537, 13.41], [1.431, 4.591, 12.263], [9.973, 4.476, 5.686], [4.376, 6.975, 13.525], [4.348, 5.488, 14.119], [5.882, 6.712, 7.231], [1.612, 8.336, 12.73], [6.682, 7.625, 10.107], [7.302, 10.346, 10.011], [1.796, 0.036, 7.534], [5.55, 1.588, 6.114], [4.544, 6.226, 7.989], [6.251, 9.921, 12.351], [3.195, 3.532, 8.081], [9.174, 6.862, 9.489], [7.312, 4.447, 16.888], [9.751, 4.981, 13.585], [0.54, 2.421, 13.617], [1.057, 1.199, 8.429], [6.973, 10.341, 8.44], [4.412, 6.795, 5.104], [4.245, 4.676, 7.607], [9.366, 8.758, 5.252], [4.045, 2.17, 8.19], [4.505, 6.432, 9.568], [7.913, 9.271, 5.833], [8.308, 4.665, 6.009], [7.144, 5.593, 5.205], [2.264, 9.379, 8.58], [0.517, 7.102, 12.868], [2.872, 6.86, 5.824], [5.365, 10.351, 8.082], [8.118, 5.865, 11.616], [7.734, 9.245, 7.481], [5.923, 3.89, 16.205], [6.051, 6.814, 5.619], [1.458, 5.48, 14.851], [7.751, 3.126, 5.983], [7.677, 10.016, 11.588], [8.644, 0.426, 12.494], [5.089, 6.938, 12.055], [7.424, 4.168, 13.631], [1.903, 3.441, 7.069], [8.534, 8.568, 11.543], [0.908, 4.65, 6.546], [1.777, 8.668, 11.119], [5.137, 7.524, 10.582], [0.64, 10.018, 6.563], [0.274, 8.526, 6.072], [4.538, 0.976, 7.232], [1.702, 1.882, 9.792], [1.712, 7.989, 5.434], [3.998, 0.136, 13.566], [7.411, 3.682, 20.214], [3.022, 5.531, 21.946], [8.111, 2.036, 19.012], [10.996, 2.036, 21.739], [7.314, 0.427, 17.608], [3.023, 9.032, 21.948], [5.961, 1.738, 16.75], [5.464, 6.859, 18.574], [1.602, 0.237, 20.006], [1.947, 5.5, 19.077], [6.994, 8.028, 17.48], [4.489, 9.03, 23.346], [7.153, 0.287, 22.244], [8.268, 2.039, 21.946], [5.741, 5.537, 21.762], [7.153, 7.285, 22.244], [9.751, 3.426, 19.451], [5.784, 0.284, 23.718], [4.534, 8.663, 18.598], [8.599, 3.787, 23.763], [0.774, 8.955, 19.679], [7.519, 0.402, 20.126], [2.162, 3.693, 20.152], [8.266, 9.037, 21.949], [5.765, 2.473, 12.011], [4.489, 2.03, 23.346], [9.746, 2.036, 23.327], [11.038, 7.286, 23.693], [8.598, 0.288, 23.762], [10.994, 5.535, 21.739], [4.488, 5.531, 23.344], [5.74, 9.036, 21.763], [1.821, 7.289, 20.095], [6.86, 7.278, 15.668], [3.341, 7.28, 23.762], [7.395, 9.163, 15.042], [3.341, 3.781, 23.762], [5.784, 7.282, 23.719], [1.909, 0.281, 22.227], [8.078, 3.006, 17.053], [10.484, 10.172, 16.866], [1.909, 3.78, 22.224], [10.005, 1.179, 18.226], [3.34, 0.28, 23.767], [5.705, 10.082, 14.472], [9.746, 5.534, 23.326], [1.04, 2.343, 19.011], [1.787, 0.546, 16.541], [11.039, 3.782, 23.695], [3.441, 1.502, 18.68], [11.036, 0.285, 23.694], [5.784, 3.784, 23.72], [4.086, 5.261, 18.899], [5.742, 2.037, 21.763], [3.813, 2.736, 15.382], [4.732, 0.082, 16.32], [3.338, 10.192, 17.868], [1.614, 9.058, 17.888], [3.024, 2.029, 21.948], [8.686, 5.191, 19.742], [1.908, 7.282, 22.224], [9.745, 9.035, 23.326], [7.574, 9.258, 18.964], [8.268, 5.536, 21.947], [2.12, 6.275, 17.29], [10.117, 8.316, 15.928], [8.599, 7.285, 23.761], [7.153, 3.786, 22.245], [10.994, 9.035, 21.739], [1.588, 3.734, 17.719], [10.262, 5.954, 18.71], [7.172, 5.264, 18.316], [9.649, 0.439, 15.211], [2.391, 1.26, 14.577], [9.366, 9.012, 13.993], [10.584, 6.279, 16.518], [5.339, 3.435, 13.827], [5.235, 6.404, 16.639], [8.156, 5.587, 16.073], [4.577, 0.928, 11.663], [6.011, 2.413, 18.6], [1.05, 9.602, 13.496], [5.22, 7.985, 14.476], [3.502, 4.862, 16.242], [7.991, 6.934, 13.911], [0.722, 2.262, 10.996], [2.959, 7.679, 13.285], [7.172, 7.364, 19.969], [4.472, 3.003, 19.927], [6.595, 1.467, 14.743], [8.798, 2.028, 14.027], [9.521, 9.095, 18.68]]}, "notes_on_the_results": {"known_limit": "Where our DFT code holds a lanthanide's 4f shell in the core, it uses pslibrary's PAW files with an added f projector. That projector was set by agreement with VASP, so a repeat in VASP isn't wholly independent. "}, "run_times": ["melt and quench of 2 cells with the learned potential PET-MAD, 64 runs (164 atoms): 2,912 to 4,964 s each on 4 vCPUs (AMD EPYC, Intel Xeon).", "r²SCAN relaxation in our DFT code, 128 runs (164 atoms): 131 to 1,145 s each on 16 vCPUs (AMD EPYC, Intel Xeon).", "HSE06 single point in our DFT code, 4 runs (164 atoms): 548 to 1,209 s each on 16 vCPUs (AMD EPYC, Intel Xeon)."]}